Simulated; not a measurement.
{"formula": "BaZnInSn2", "space_group": "I-4m2", "property": "Mössbauer parameters", "of": {"nucleus": "119Sn"}, "method": {"name": "r²SCAN", "program": "dft", "known_error": "In our tests its isomer shifts missed 27 measured ones by 0.12 mm/s on average, and its splittings were typically a quarter off, and too large for tin(II)."}, "notes": ["The parameters are for atoms at rest. Velocities are for the γ ray of 23.87 keV. The splitting has the sign of eQVzz, for the excited level's tabulated quadrupole moment Q of −132 mb (Stone, IAEA, INDC(NDS)-0833, 2021).", "The isomer shift is against CaSnO₃ or SnO₂, from the density at the nucleus by a straight line that is fitted to the measured shifts of 27 sites. How well it ranks similar crystals hasn't been tested.", "Spin–orbit coupling is left out, which can move the gradients at and beside In and Sn. In our tests it moved some heavy elements' by next to nothing, and Bi's in Bi₂Se₃ by over half.", "Where the asymmetry is near 1, the signs and Vzz's axis say little.", "The remaining notes are on the crystal's structure and ground state.", "r²SCAN puts grey tin, the reference for Sn, about 0.1 eV per atom too far below white tin, the metal (against the real difference in Mehl et al., arXiv:2010.07168). So a metal's formation energy can be about 0.1 eV too high for each Sn atom, as our fit to measured intermetallics also finds, with a wide scatter. That changes its energy above the hull only where elemental Sn is a competing phase."], "values": {"sites": {"Sn": {"isomer_shift_mm_per_s": 1.98, "quadrupole_splitting_mm_per_s": 0.62, "Vzz_1e21_V_per_m2": 6.49, "asymmetry": 0.99}}}, "structure": {"cell": {"a": 5.125, "c": 11.092}, "sites": [["Ba", "2a", 0, 0, 0], ["Zn", "2c", 0, 0.5, 0.25], ["In", "2d", 0, 0.5, 0.75], ["Sn", "4e", 0, 0, 0.3704]], "relaxed_in": "r²SCAN", "starting_structure": "a calculated one from the Alexandria database"}, "ground_state": {"method": "r²SCAN", "program": "dft", "energy_above_hull_meV_per_atom": 68, "magnetic_order": "none"}, "notes_on_the_results": {"notes": ["At Sn the asymmetry is so near 1 that the quadrupole splitting and Vzz have no sign.", "By Löwdin's projections, Sn's valence shell holds 1.39 s and 3.05 p electrons, of which the p orbital along the axis of Vzz holds 1.21 electrons, and the two across it 0.92 each on average. These counts move charge from anions to cations, so they compare only between sites with like neighbours, and to about 0.03 electron. In our tests such counts followed large changes of a gradient, but not always those of about 10%. In a few test crystals an s electron was worth about +3.6 mm/s of shift, and a p electron −0.4."]}, "run_times": {"this_property": ["r²SCAN single point with electric field gradients (5 atoms, 3,200 k-points): 20 s on 16 vCPUs (Intel Xeon).", "r²SCAN single point with electric field gradients (5 atoms, 1,600 k-points): 49 s on 4 vCPUs (Intel Xeon).", "r²SCAN single point (5 atoms, 600 k-points): 19 s on 4 vCPUs (Intel Xeon).", "Together these used 9.9 vCPU-minutes."]}}